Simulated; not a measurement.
{"formula": "TlBa3Br7", "space_group": "Cmcm", "property": "orbital make-up of the electronic states", "method": {"name": "r²SCAN+rVV10, with Löwdin's projections of the states", "program": "our DFT code", "known_error": "In our tests on 61 crystals, our DFT code and VASP agreed within 0.05 eV on a centre and 1 point on a share nine times in ten, but another choice of orbitals often changes a share by 10 to 60% of itself, and typically moves a centre by 0.1 eV, or by 0.3 for an early metal's d and 0.7 for a metal's p."}, "notes": ["Our DFT code projects the states on free atoms' orbitals, made orthogonal by Löwdin's method, and our own script averages over energy, so counts and shares are approximate.", "A shell's centre is the mean energy of the middle 80% of its filled states, over all its element's atoms, and its marks are the means around their 10% and 90% points. Its count includes its share of the bonds, so a formally empty shell has one too.", "Energies are from the valence-band top, and states are counted down to −17 eV. A shell may have gaps between its marks, so its centre is a mean and needn't be a level. Weight in a distant band can pull a mark far out, and the centre too.", "The shares of the highest filled and the lowest empty state are means over any states that are degenerate with them. Those within 0.3 eV can differ, since a flatter band nearby can outweigh that state.", "The rest of the states lies in shells that aren't named, such as most elements' outer s, or in no orbital, as between the atoms. Most metals' empty p shells aren't projected on, so their neighbours' counts and shares take in part of that weight.", "The empty d shell of Ba is projected on for the shares, and not for the counts.", "The d shell of Ba is wide enough to take in part of the neighbours' states, so its weight in the filled states can be too high.", "These states are calculated without spin–orbit coupling, which would split Ba 5p, Br 4p and Tl 6p.", "The remaining notes are on the crystal's structure and ground state.", "Without spin–orbit coupling, the gap in r²SCAN+rVV10 of a halide of Tl or Pb is typically about 10% too narrow.", "With spin–orbit coupling a gap in r²SCAN+rVV10 is usually too narrow, so it needn't be nearer the real one than the gap without."], "structure": {"cell": {"a": 11.067, "b": 15.204, "c": 10.579}, "sites": [["Tl", "4a", 0, 0, 0], ["Ba", "4b", 0, 0.5, 0], ["Ba", "8g", 0.2308, 0.2366, 0.25], ["Br", "4c", 0, 0.1148, 0.25], ["Br", "4c", 0, 0.3733, 0.25], ["Br", "4c", 0, 0.6396, 0.25], ["Br", "16h", 0.246, 0.1241, 0.5171]], "relaxed_in": "r²SCAN+rVV10", "starting_structure": "a calculated one from the Alexandria database"}, "values": {"filled_shells": {"Tl 6s": {"electrons_per_atom": 2.0, "centre_eV": -3.14, "lower_mark_eV": -4.3, "upper_mark_eV": -0.1}, "Tl 6p": {"electrons_per_atom": 0.8, "centre_eV": null, "lower_mark_eV": null, "upper_mark_eV": -1.1}, "Ba 5p": {"electrons_per_atom": 6.0, "centre_eV": -11.69, "lower_mark_eV": -12.2, "upper_mark_eV": -11.4}, "Br 4p": {"electrons_per_atom": 5.7, "centre_eV": -1.53, "lower_mark_eV": -2.3, "upper_mark_eV": -0.6}}, "shares_within_0.3_eV_of_the_valence_band_top_percent": {"Br 4p": 69, "Tl 6s": 26, "Ba 5d": 3, "the rest": 2}, "shares_within_0.3_eV_of_the_conduction_band_bottom_percent": {"Tl 6p": 67, "Ba 5d": 14, "Br 4p": 7, "the rest": 12}, "shares_of_the_highest_filled_state_percent": {"Br 4p": 68, "Tl 6s": 28, "Ba 5d": 3, "the rest": 1}, "shares_of_the_lowest_empty_state_percent": {"Tl 6p": 65, "Ba 5d": 19, "Br 4p": 7, "the rest": 9}}, "ground_state": {"method": "r²SCAN+rVV10", "program": "our DFT code", "energy_above_hull_meV_per_atom": 89, "magnetic_order": "none"}, "notes_on_the_results": {"notes": ["Part of Tl 6p lies far down, among the s bands, which pull its lower mark down to −13.9 eV, and can pull its centre too, which comes out at −4.03 eV, so neither is given as a value.", "The highest energy at which Ba 5p holds most of the states is −11.33 eV, and the next band begins 1.60 eV above that."]}, "run_times": {"this_property": ["Our DFT code, r²SCAN+rVV10 single point with density of states, 2 runs (22 atoms, 3×3×3 k-mesh, 294-point k-mesh for the density of states): 98 s to 2.1 min each on 16 vCPUs (Intel Xeon).", "Of these, the runs added for the analysis of the shells (methods run: r²SCAN+rVV10) used 34 vCPU-minutes.", "Of these, the runs added for the analysis of the band edges (methods run: r²SCAN+rVV10) used 26 vCPU-minutes.", "A calculation may also rest on runs that weren't added for it."]}}